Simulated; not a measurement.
{"formula": "Cu3(AsO4)2", "space_group": "P2_1/c", "property": "effective masses", "method": {"name": "r²SCAN without spin–orbit coupling or phonons, as the bare bands' conductivity masses, averaged over each edge's carriers at 300 K", "program": "The DFT code and BoltzTraP2 26.3.1", "known_error": "We have no test on magnets or on bands as narrow as its electrons' and holes', whose masses depend strongly on the functional, and whose real carriers often hop as small polarons."}, "notes": ["A carrier's mass is the harmonic mean over directions.", "The distance to the next band is the least at one k-point, among the states within 0.1 eV of the edge.", "The moments are held in their order, which a real crystal may have lost at 300 K. Another order, even of nearly the same energy, can halve or double a heavy mass.", "Values are capped at 50 mₑ. A heavier mass is only rough, and the interpolation's noise can make it far too light.", "Coordinates of k are in the reciprocal axes of the conventional cell.", "The remaining notes are on the crystal's structure and ground state.", "r²SCAN can choose the wrong magnetic order, or give one to a crystal that really has none."], "caution": "Some of these results are doubtful; see the notes after them.", "structure": {"cell": {"a": 5.416, "b": 11.589, "c": 5.092, "beta": 111.84}, "sites": [["Cu", "2a", 0, 0, 0], ["Cu", "4e", 0.3559, 0.1639, 0.7488], ["As", "4e", 0.2352, 0.6147, 0.1088], ["O", "4e", 0.0417, 0.1845, 0.4079], ["O", "4e", 0.2306, 0.0106, 0.7913], ["O", "4e", 0.2792, 0.5823, 0.805], ["O", "4e", 0.493, 0.1881, 0.1709]], "relaxed_in": "r²SCAN", "starting_structure": "a measured one from the Crystallography Open Database"}, "values": {"electron_mass_mₑ": 12, "electron_masses_by_direction_mₑ": {"at 13° from the normal to the ab plane": 5.1, "at 13° from a": 30, "along b": 34}, "electron_density_of_states_mass_mₑ": 14, "effective_density_of_conduction_states_at_300_K_per_cm3": 1.3e+21, "conduction_bottom_at": "near k = (0.23, 0.22, −0.08)", "distance_to_the_next_conduction_band_of_its_spin_eV": 0.08, "hole_mass_mₑ": 6.8, "hole_masses_by_direction_mₑ": {"at 10° from c": 3.4, "at 10° from the normal to the bc plane": 7.3, "along b": "over 50"}, "hole_density_of_states_mass_mₑ": 6.0, "effective_density_of_valence_states_at_300_K_per_cm3": 3.7e+20, "valence_top_at": "zone-boundary point k = (0, 0, 0.5)", "distance_to_the_next_valence_band_of_its_spin_eV": 0.16}, "ground_state": {"method": "r²SCAN", "program": "dft", "energy_above_hull_meV_per_atom": 0, "magnetic_order": "antiferromagnetic"}, "notes_on_the_results": {"notes": ["Holes, whose edge lies at the zone-boundary point k = (0, 0, 0.5): 3.36 mₑ at 10° from c, 7.30 at 10° from the normal to the bc plane and 340 along b, with a harmonic mean of 6.85. Their density-of-states mass, with all bands and valleys, is 6.02 mₑ. At the edge's own wavevector, the next band of its spin lies 0.29 eV lower. Among the states within 0.1 eV of the edge, that vertical distance falls to about 0.16 eV.", "HSE06 puts the conduction bottom at zone-boundary point k = (0, 0.5, 0), so the electrons' masses may differ from these.", "The gap of these bands, 1.24 eV, is well under HSE06's, 3.79, but HSE06 can overstate the gaps of such compounds, so either may be the nearer.", "The remaining notes are on the crystal's structure and ground state.", "Without a U, the gap in r²SCAN of a compound with moments on an open d shell can be several times too narrow."]}, "run_times": {"this_property": ["r²SCAN single point with band energies, 5 runs (26 atoms, 140 k-points, spin-polarised): from 33 s (bands at 1 k-point) to 2.2 min (bands at 320 k-points) on 16 vCPUs, summing to 7.6 min.", "BoltzTraP2, band interpolation and Boltzmann transport (26 atoms, 14 bands, 339 irreducible k-points): 9 s on 4 vCPUs (AMD EPYC).", "Together these used 2.0 vCPU-hours."]}}